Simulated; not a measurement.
{"material": "amorphous Si₄₃Y₃₄Al₂₃ oxide", "family": "silicate, aluminate and oxynitride glasses", "design": {"Al": 23, "Mg": 0, "Sr": 0, "La": 0, "Y": 34, "Sc": 0, "Ta": 0, "Ti": 0, "nitrogen": 0}, "nominal_atomic_percent": {"Si": 15.84, "Y": 12.52, "Al": 8.47, "O": 63.17}, "method": "A learned potential (a NEP fitted to r²SCAN) cooled 16 melts of about 400 atoms from 3698 K at 7 K/ps in LAMMPS. Anions were kept from pairing in the melts, and any percentage of N in the name is of the anions. The densities and neighbours are the potential's, at 300 K, over the 16 that stayed amorphous. The mean coordination counts the anions around a cation, which lie within 2.4 Å of Al, 2.1 Å of Si and 3 Å of Y. The neighbours are counted in the same way. The rest are means over small cells, which the potential quenched faster. r²SCAN in the DFT code relaxed the atoms without spin, in a cell whose volume the potential had set, and HSE06 was run on the result. A gap lies between a cell's highest filled and lowest empty levels at Γ, so tail and defect states count. The formation energy is from the elements' crystals and O₂ and N₂ molecules, with no correction. The quench is many orders of magnitude faster than any real melt's, and the glass has no hydrogen or pores, so a deposited film may be denser or lighter. This composition may crystallise or unmix when it is really melted.", "check_against_measurements": {"summary": "This method's density was compared with 56 measurements on bulk silicate, aluminate and oxynitride glasses, of which 23 were new after the potential's last refit. It was 4% low on average and 11% low at worst, in the only glass with Ta, and a change between two glasses was off by 3.7% (root mean square). Only one glass had Ti, and every one with nitrogen also had Mg, Sr, Sc, Y or La. The number density is the same quantity over the known mean mass, so it has the same errors. No deposited film was compared, and nor was any gap, formation energy or coordination number.", "properties": {"density": {"bar": "met", "least_change_taken_as_resolved": "8%"}, "number density": {"bar": "met", "least_change_taken_as_resolved": "8%"}}}, "density_g_per_cm3": {"mean": 3.445, "standard_error": 0.015}, "atoms_per_nm3": {"mean": 74.169, "standard_error": 0.326}, "mean_coordination": {"mean": 4.935, "standard_error": 0.014}, "formation_energy_ev_per_atom": {"mean": -3.275, "standard_error": 0.006}, "r2scan_gap_ev": {"mean": 4.754, "standard_error": 0.065}, "hse06_gap_ev": {"mean": 5.842, "standard_error": 0.066}, "each_glass_density_g_per_cm3": [3.407, 3.486, 3.506, 3.382, 3.343, 3.324, 3.485, 3.475, 3.515, 3.4, 3.438, 3.481, 3.521, 3.47, 3.402, 3.483], "neighbours": {"Al": {"O": {"number": 4.227, "distance_angstrom": 1.795}}, "Si": {"O": {"number": 4.007, "distance_angstrom": 1.634}}, "Y": {"O": {"number": 6.588, "distance_angstrom": 2.375}}}, "small_cells": {"asked": 6, "relaxed": 6, "with_hse06": 6, "whose_relaxation_ended_early": 0, "with_crystalline_order": 0}, "run_times": ["a learned potential's quench at 7 K/ps in LAMMPS, 4 melts to a run, 4 runs (399 to 402 atoms): 2,624 to 2,723 s each on 4 vCPUs (Intel Xeon).", "a learned potential's quench of 6 small cells in LAMMPS (79 atoms): 303 s on 4 vCPUs (AMD EPYC).", "r²SCAN relaxation, 6 runs (79 to 81 atoms): 20 to 76 s each on 16 vCPUs (AMD EPYC, Intel Xeon).", "r²SCAN single point, 6 runs (79 to 81 atoms): 6 to 21 s each on 16 vCPUs (AMD EPYC, Intel Xeon).", "HSE06 single point, 6 runs (79 to 81 atoms): 15 to 29 s each on 16 vCPUs (AMD EPYC, Intel Xeon)."]}